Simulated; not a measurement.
{"material": "amorphous Ge₀.₇B₀.₃O₁.₈₅ on Si", "family": "amorphous insulators on silicon, germanium and other cubic channels", "design": {"channel": "Si", "host": "Ge", "guest": "B", "share": 0.3, "nitrogen": 0}, "what": "one periodic stack of amorphous Ge₀.₇B₀.₃O₁.₈₅ and Si(001), with two interfaces", "formula": "B14Ge32O101Si88", "method": "A stack is periodic, with two abrupt interfaces on Si(001), and has no native oxide, interlayer, hydrogen or fixed charge. The insulator has just enough extra anions to take the electrons of the faces' cut bonds. The insulator was melted and quenched between the faces by the learned potential PET-MAD, with every mass set to 25 u, under restraints that keep the channel whole, its back bonds free of anions, the anions apart and the film unpolarised. Then r²SCAN relaxed it for up to about eight steps at one k-point, with the channel's inner planes held, and lined up the two sides by the potentials at their atoms. The insulator's edges are medians over 6 cells of the glass alone, which PET-MAD quenched and r²SCAN relaxed. They are from PBE0 with 1/ε∞ of exact exchange, in one snapshot of PET-MAD's zero-point and 300 K vibrations. The channel's edges are HSE06's at r²SCAN's lattice, with the valence edge raised as spin–orbit coupling raises r²SCAN's. The code is our DFT code, but for the channel's lattice and spin–orbit shift and the glass's ε∞, which are VASP's.", "check_against_measurements": {"summary": "This method failed its check, against internal photoemission from one group on 12 channels and photoemission from seven groups on silicon. Between channels, a change in the insulator's conduction edge over the channel's valence edge was 0.68 eV off (root mean square), where 0.5 was allowed and predicting no change gives 0.70. A change of insulator was 0.69 eV off for electrons, against 0.64, and 0.87 for holes, against 0.92. Without silica, both were about twice as far off as predicting no change. Against internal photoemission, the conduction edges of insulators other than silica lay 0.5 eV too low on silicon, on average, and 0.5 eV too high on germanium. Barriers for holes were 0.7 eV too high on average, and Al₂O₃'s and HfO₂'s on silicon 0.9 to 2.3 eV too high. Nine of the alloy channels weren't compared, SiGe among them. The channel's gap, which the barrier for electrons subtracts, is unchecked, as are the density, the permittivity and the bonds.", "properties": {}}, "caveats": ["The potential feels no long-range field, and it sets where the ions near the interface end up, and so the interface's dipole. Melting eight pairs again in r²SCAN moved their mean barriers by up to 0.7 eV, and the standard errors leave that out.", "A stack has a gap if r²SCAN gives it over 0.3 eV at its one k-point. The others are averaged in, and the mean is unsound if they are the majority.", "By our own rule, a cell is partly crystallised if its cations' strongest Bragg peak is over half a perfect crystal's. Glassy ones have 0.15 to 0.4 of it, and some lie between.", "The hybrid's gaps of these glasses can miss those of real films by about 2 eV either way. Silica's is 9.9 eV against a measured 8.9 (Afanas'ev and Stesmans, 2000)."], "this_stack": {"electron_barrier_ev": null, "hole_barrier_ev": null, "r2scan_gap_at_one_k_point_ev": 0.112}, "mean_of_all_stacks": {"electron_barrier_ev": null, "hole_barrier_ev": null, "percent_with_a_gap": 20.0}, "partly_crystallised": false, "strongest_bragg_peak_of_the_cations": 0.218, "mean_atom_of_the_channel_faces": {"bonds_to_insulator_anions": 2.312, "bonds_to_insulator_cations": 0.0, "bonds_along_the_face": 0.0, "share_with_under_four_bonds": 0.0}, "largest_force_left_ev_angstrom": 0.848, "quench_ps": 14.7, "structure_from_learned_potential": {"lattice_angstrom": [[10.88, 0.0, 0.0], [0.0, 10.88, 0.0], [0.0, 0.0, 33.086]], "sites_fractional": [["Si", 0.0162, 0.0204, 0.4041], ["Si", 0.2394, 0.1722, 0.4325], ["Si", 0.9881, 0.4682, 0.4162], ["Si", 0.2635, 0.7639, 0.4215], ["Si", 0.4714, 0.9759, 0.406], ["Si", 0.7698, 0.2718, 0.4142], ["Si", 0.5215, 0.5329, 0.4099], ["Si", 0.7096, 0.751, 0.4287], ["Si", 0.0884, 0.4113, 0.3589], ["Si", 0.3647, 0.1301, 0.3724], ["Si", 0.135, 0.8749, 0.3685], ["Si", 0.3698, 0.6356, 0.3704], ["Si", 0.6229, 0.3762, 0.3736], ["Si", 0.8659, 0.1281, 0.3697], ["Si", 0.6294, 0.8676, 0.3728], ["Si", 0.9252, 0.5804, 0.3608], ["Si", 0.9932, 0.2465, 0.3273], ["Si", 0.251, 0.0036, 0.328], ["Si", 0.0066, 0.7535, 0.3288], ["Si", 0.2549, 0.5061, 0.3283], ["Si", 0.4978, 0.2519, 0.3316], ["Si", 0.746, 0.9975, 0.33], ["Si", 0.501, 0.7511, 0.329], ["Si", 0.7493, 0.4952, 0.3297], ["Si", 0.125, 0.125, 0.2877], ["Si", 0.375, 0.375, 0.2877], ["Si", 0.125, 0.625, 0.2877], ["Si", 0.375, 0.875, 0.2877], ["Si", 0.625, 0.125, 0.2877], ["Si", 0.875, 0.375, 0.2877], ["Si", 0.625, 0.625, 0.2877], ["Si", 0.875, 0.875, 0.2877], ["Si", 0.0, 0.0, 0.2466], ["Si", 0.25, 0.25, 0.2466], ["Si", 0.0, 0.5, 0.2466], ["Si", 0.25, 0.75, 0.2466], ["Si", 0.5, 0.0, 0.2466], ["Si", 0.75, 0.25, 0.2466], ["Si", 0.5, 0.5, 0.2466], ["Si", 0.75, 0.75, 0.2466], ["Si", 0.125, 0.375, 0.2055], ["Si", 0.375, 0.125, 0.2055], ["Si", 0.125, 0.875, 0.2055], ["Si", 0.375, 0.625, 0.2055], ["Si", 0.625, 0.375, 0.2055], ["Si", 0.875, 0.125, 0.2055], ["Si", 0.625, 0.875, 0.2055], ["Si", 0.875, 0.625, 0.2055], ["Si", 0.0, 0.25, 0.1644], ["Si", 0.25, 0.0, 0.1644], ["Si", 0.0, 0.75, 0.1644], ["Si", 0.25, 0.5, 0.1644], ["Si", 0.5, 0.25, 0.1644], ["Si", 0.75, 0.0, 0.1644], ["Si", 0.5, 0.75, 0.1644], ["Si", 0.75, 0.5, 0.1644], ["Si", 0.125, 0.125, 0.1233], ["Si", 0.375, 0.375, 0.1233], ["Si", 0.125, 0.625, 0.1233], ["Si", 0.375, 0.875, 0.1233], ["Si", 0.625, 0.125, 0.1233], ["Si", 0.875, 0.375, 0.1233], ["Si", 0.625, 0.625, 0.1233], ["Si", 0.875, 0.875, 0.1233], ["Si", 0.003, 0.9937, 0.0824], ["Si", 0.2529, 0.2532, 0.0799], ["Si", 0.9975, 0.5001, 0.0787], ["Si", 0.2565, 0.7524, 0.0815], ["Si", 0.4968, 0.0023, 0.0832], ["Si", 0.7529, 0.2498, 0.0828], ["Si", 0.5036, 0.5017, 0.0814], ["Si", 0.7534, 0.748, 0.0829], ["Si", 0.1282, 0.3758, 0.0364], ["Si", 0.378, 0.1247, 0.0387], ["Si", 0.1282, 0.8691, 0.0401], ["Si", 0.4397, 0.6887, 0.048], ["Si", 0.6246, 0.3672, 0.0408], ["Si", 0.8719, 0.1155, 0.0434], ["Si", 0.6049, 0.855, 0.0466], ["Si", 0.8685, 0.6283, 0.0366], ["Si", 0.021, 0.2136, 0.0011], ["Si", 0.234, 0.0137, 0.9997], ["Si", 0.0229, 0.7307, 0.9962], ["Si", 0.2065, 0.4982, 0.9808], ["Si", 0.5333, 0.2157, 0.9968], ["Si", 0.7284, 0.9989, 0.0043], ["Si", 0.458, 0.6392, 0.9818], ["Si", 0.7158, 0.5132, 0.999], ["Ge", 0.3395, 0.9405, 0.6411], ["O", 0.885, 0.602, 0.9276], ["O", 0.4239, 0.121, 0.8894], ["B", 0.6848, 0.3051, 0.75], ["O", 0.2414, 0.0666, 0.6409], ["O", 0.8931, 0.095, 0.7713], ["O", 0.9552, 0.9588, 0.4447], ["O", 0.5889, 0.0882, 0.6055], ["O", 0.8572, 0.726, 0.4368], ["O", 0.8991, 0.7336, 0.7792], ["Ge", 0.7384, 0.334, 0.6713], ["O", 0.714, 0.4468, 0.8215], ["Ge", 0.7335, 0.1415, 0.5914], ["Ge", 0.4142, 0.0253, 0.4881], ["Ge", 0.4329, 0.3507, 0.689], ["O", 0.18, 0.4141, 0.9408], ["Ge", 0.1024, 0.1024, 0.6647], ["O", 0.0027, 0.977, 0.6614], ["O", 0.6331, 0.2658, 0.8751], ["O", 0.8197, 0.9486, 0.9716], ["Ge", 0.3289, 0.486, 0.7699], ["O", 0.3961, 0.5784, 0.8083], ["O", 0.9074, 0.1875, 0.8946], ["O", 0.7605, 0.8832, 0.6482], ["O", 0.287, 0.5128, 0.4998], ["O", 0.4552, 0.1029, 0.5324], ["O", 0.2346, 0.6203, 0.7658], ["O", 0.4056, 0.394, 0.8885], ["O", 0.939, 0.3767, 0.5788], ["O", 0.8754, 0.4226, 0.6654], ["O", 0.5713, 0.0354, 0.7492], ["O", 0.7827, 0.4427, 0.9617], ["O", 0.6417, 0.2439, 0.7825], ["O", 0.0556, 0.5005, 0.4592], ["Ge", 0.7616, 0.7278, 0.8074], ["B", 0.9012, 0.9022, 0.9402], ["O", 0.6192, 0.4858, 0.586], ["O", 0.7029, 0.4301, 0.7491], ["O", 0.258, 0.7495, 0.8258], ["O", 0.6594, 0.8194, 0.4692], ["O", 0.2139, 0.1208, 0.8004], ["O", 0.4535, 0.1973, 0.6935], ["O", 0.432, 0.6135, 0.6315], ["O", 0.0553, 0.612, 0.5529], ["O", 0.4179, 0.8701, 0.5041], ["O", 0.1269, 0.162, 0.7131], ["Ge", 0.3438, 0.6766, 0.6723], ["O", 0.9778, 0.9972, 0.922], ["O", 0.904, 0.3946, 0.906], ["O", 0.0626, 0.9547, 0.7576], ["Ge", 0.9834, 0.3635, 0.6301], ["B", 0.9505, 0.0674, 0.8904], ["O", 0.4425, 0.684, 0.7125], ["B", 0.3614, 0.5652, 0.4693], ["O", 0.4576, 0.7554, 0.9512], ["O", 0.1903, 0.2781, 0.8688], ["O", 0.1194, 0.4554, 0.6309], ["Ge", 0.8977, 0.9274, 0.625], ["Ge", 0.1753, 0.6957, 0.8678], ["O", 0.7814, 0.6643, 0.8543], ["B", 0.9243, 0.2793, 0.9213], ["O", 0.8771, 0.3732, 0.4241], ["Ge", 0.1942, 0.5462, 0.5685], ["Ge", 0.578, 0.5507, 0.6319], ["O", 0.4323, 0.4395, 0.7319], ["O", 0.9612, 0.0396, 0.8498], ["O", 0.4493, 0.4923, 0.4521], ["Ge", 0.7705, 0.2984, 0.5061], ["O", 0.7121, 0.2065, 0.544], ["B", 0.8826, 0.7831, 0.7418], ["Ge", 0.2457, 0.4108, 0.8925], ["O", 0.5803, 0.4087, 0.6634], ["O", 0.7301, 0.2308, 0.4603], ["O", 0.2752, 0.0831, 0.4708], ["O", 0.0092, 0.2839, 0.8094], ["O", 0.4999, 0.2729, 0.9529], ["B", 0.2207, 0.4624, 0.6568], ["O", 0.1906, 0.5348, 0.865], ["Ge", 0.886, 0.7159, 0.8903], ["B", 0.6962, 0.4992, 0.7847], ["O", 0.8241, 0.8476, 0.9095], ["O", 0.3377, 0.6796, 0.4568], ["O", 0.5531, 0.6499, 0.5244], ["Ge", 0.1782, 0.0629, 0.7531], ["O", 0.2324, 0.3104, 0.4517], ["O", 0.9609, 0.8173, 0.5123], ["O", 0.7963, 0.6585, 0.5544], ["Ge", 0.1653, 0.266, 0.8171], ["O", 0.622, 0.898, 0.5503], ["O", 0.2547, 0.3532, 0.7837], ["Ge", 0.1683, 0.4153, 0.4843], ["O", 0.7692, 0.2479, 0.6286], ["Ge", 0.353, 0.8492, 0.9261], ["O", 0.1197, 0.3812, 0.5355], ["B", 0.9398, 0.9884, 0.7569], ["Ge", 0.9023, 0.1635, 0.82], ["Ge", 0.4535, 0.0501, 0.7151], ["O", 0.9329, 0.3094, 0.5102], ["O", 0.7095, 0.2455, 0.7134], ["O", 0.0233, 0.735, 0.8635], ["O", 0.8649, 0.907, 0.737], ["Ge", 0.6758, 0.5605, 0.5426], ["O", 0.712, 0.4485, 0.5071], ["O", 0.2344, 0.7513, 0.9128], ["B", 0.9941, 0.354, 0.5426], ["O", 0.2641, 0.8039, 0.6552], ["B", 0.4495, 0.0178, 0.8671], ["O", 0.856, 0.0387, 0.589], ["O", 0.2317, 0.5642, 0.6802], ["O", 0.101, 0.1365, 0.4196], ["O", 0.4256, 0.9041, 0.883], ["B", 0.2988, 0.6606, 0.8003], ["O", 0.3907, 0.9184, 0.5918], ["O", 0.3504, 0.5378, 0.9734], ["O", 0.9589, 0.2629, 0.9601], ["O", 0.3115, 0.9977, 0.7331], ["O", 0.6273, 0.8012, 0.7178], ["O", 0.697, 0.8757, 0.8093], ["O", 0.4746, 0.8118, 0.7689], ["Ge", 0.9422, 0.7247, 0.5544], ["O", 0.1303, 0.1171, 0.9885], ["O", 0.6298, 0.1029, 0.9884], ["O", 0.1268, 0.7572, 0.4465], ["O", 0.6731, 0.6214, 0.7798], ["O", 0.3003, 0.9623, 0.9589], ["Ge", 0.9794, 0.808, 0.4602], ["O", 0.8641, 0.7098, 0.7082], ["O", 0.9859, 0.8088, 0.9572], ["O", 0.4949, 0.0266, 0.8285], ["B", 0.8567, 0.4821, 0.9309], ["O", 0.3599, 0.8827, 0.4215], ["O", 0.469, 0.9561, 0.6721], ["Ge", 0.5646, 0.8052, 0.511], ["Ge", 0.4924, 0.2627, 0.9], ["O", 0.5198, 0.0421, 0.4484], ["Ge", 0.5597, 0.9344, 0.7909], ["O", 0.6962, 0.6369, 0.6504], ["O", 0.6393, 0.6197, 0.4233], ["Ge", 0.5104, 0.0008, 0.5697], ["O", 0.3091, 0.3718, 0.6552], ["O", 0.9685, 0.8069, 0.5987], ["O", 0.5975, 0.5854, 0.979], ["Ge", 0.7148, 0.2858, 0.8299], ["B", 0.5167, 0.765, 0.7331], ["O", 0.0336, 0.2147, 0.635], ["Ge", 0.736, 0.7613, 0.6815], ["O", 0.1212, 0.6212, 0.9834]]}, "structure_after_r2scan": {"lattice_angstrom": [[10.88, 0.0, 0.0], [0.0, 10.88, 0.0], [0.0, 0.0, 33.086]], "sites_fractional": [["Si", 0.0177, 0.0178, 0.4071], ["Si", 0.2458, 0.1657, 0.4333], ["Si", 0.9889, 0.4652, 0.4178], ["Si", 0.2686, 0.754, 0.4229], ["Si", 0.47, 0.9711, 0.4068], ["Si", 0.7719, 0.2701, 0.4154], ["Si", 0.5261, 0.5312, 0.4091], ["Si", 0.71, 0.7517, 0.4287], ["Si", 0.0848, 0.4107, 0.3596], ["Si", 0.3663, 0.1271, 0.3729], ["Si", 0.1278, 0.8771, 0.3668], ["Si", 0.3694, 0.6313, 0.3696], ["Si", 0.6258, 0.3731, 0.3729], ["Si", 0.8677, 0.1252, 0.3708], ["Si", 0.6286, 0.8675, 0.373], ["Si", 0.9259, 0.5771, 0.3627], ["Si", 0.9933, 0.2446, 0.3277], ["Si", 0.2517, 0.0025, 0.3286], ["Si", 0.0036, 0.7491, 0.329], ["Si", 0.2519, 0.5033, 0.3282], ["Si", 0.4977, 0.2503, 0.3314], ["Si", 0.7469, 0.9964, 0.3303], ["Si", 0.5008, 0.7513, 0.3294], ["Si", 0.7506, 0.496, 0.3297], ["Si", 0.125, 0.125, 0.2877], ["Si", 0.375, 0.375, 0.2877], ["Si", 0.125, 0.625, 0.2877], ["Si", 0.375, 0.875, 0.2877], ["Si", 0.625, 0.125, 0.2877], ["Si", 0.875, 0.375, 0.2877], ["Si", 0.625, 0.625, 0.2877], ["Si", 0.875, 0.875, 0.2877], ["Si", 0.0, 0.0, 0.2466], ["Si", 0.25, 0.25, 0.2466], ["Si", 0.0, 0.5, 0.2466], ["Si", 0.25, 0.75, 0.2466], ["Si", 0.5, 0.0, 0.2466], ["Si", 0.75, 0.25, 0.2466], ["Si", 0.5, 0.5, 0.2466], ["Si", 0.75, 0.75, 0.2466], ["Si", 0.125, 0.375, 0.2055], ["Si", 0.375, 0.125, 0.2055], ["Si", 0.125, 0.875, 0.2055], ["Si", 0.375, 0.625, 0.2055], ["Si", 0.625, 0.375, 0.2055], ["Si", 0.875, 0.125, 0.2055], ["Si", 0.625, 0.875, 0.2055], ["Si", 0.875, 0.625, 0.2055], ["Si", 0.0, 0.25, 0.1644], ["Si", 0.25, 0.0, 0.1644], ["Si", 0.0, 0.75, 0.1644], ["Si", 0.25, 0.5, 0.1644], ["Si", 0.5, 0.25, 0.1644], ["Si", 0.75, 0.0, 0.1644], ["Si", 0.5, 0.75, 0.1644], ["Si", 0.75, 0.5, 0.1644], ["Si", 0.125, 0.125, 0.1233], ["Si", 0.375, 0.375, 0.1233], ["Si", 0.125, 0.625, 0.1233], ["Si", 0.375, 0.875, 0.1233], ["Si", 0.625, 0.125, 0.1233], ["Si", 0.875, 0.375, 0.1233], ["Si", 0.625, 0.625, 0.1233], ["Si", 0.875, 0.875, 0.1233], ["Si", 0.0029, 0.9923, 0.0824], ["Si", 0.2518, 0.2534, 0.0804], ["Si", 0.9956, 0.4994, 0.0788], ["Si", 0.2552, 0.752, 0.082], ["Si", 0.4942, 0.0034, 0.0846], ["Si", 0.7534, 0.2471, 0.0821], ["Si", 0.5038, 0.4997, 0.0816], ["Si", 0.7533, 0.747, 0.0831], ["Si", 0.1227, 0.3708, 0.0372], ["Si", 0.3745, 0.1224, 0.0397], ["Si", 0.1253, 0.8641, 0.0399], ["Si", 0.4367, 0.6868, 0.0492], ["Si", 0.6212, 0.3618, 0.0399], ["Si", 0.8674, 0.1071, 0.0426], ["Si", 0.5969, 0.8511, 0.0496], ["Si", 0.8644, 0.6252, 0.036], ["Si", 0.0176, 0.2081, 0.0021], ["Si", 0.231, 0.0118, 0.001], ["Si", 0.019, 0.7255, 0.9962], ["Si", 0.1995, 0.4897, 0.9807], ["Si", 0.529, 0.2067, 0.997], ["Si", 0.7156, 0.9852, 0.0074], ["Si", 0.4497, 0.6315, 0.9834], ["Si", 0.7103, 0.5095, 0.9988], ["Ge", 0.3441, 0.9271, 0.6407], ["O", 0.8871, 0.6004, 0.9298], ["O", 0.4049, 0.1094, 0.8859], ["B", 0.687, 0.2793, 0.7491], ["O", 0.2504, 0.0536, 0.6433], ["O", 0.8574, 0.0274, 0.7825], ["O", 0.9651, 0.9552, 0.4484], ["O", 0.6021, 0.0862, 0.6068], ["O", 0.859, 0.7306, 0.4336], ["O", 0.8783, 0.7075, 0.7827], ["Ge", 0.7527, 0.3465, 0.6734], ["O", 0.7159, 0.4149, 0.8239], ["Ge", 0.7517, 0.1337, 0.5942], ["Ge", 0.4193, 0.0191, 0.4901], ["Ge", 0.3946, 0.3324, 0.6922], ["O", 0.1772, 0.4033, 0.9407], ["Ge", 0.1027, 0.0837, 0.6613], ["O", 0.0085, 0.954, 0.6588], ["O", 0.6225, 0.2375, 0.8756], ["O", 0.7862, 0.8981, 0.9771], ["Ge", 0.2916, 0.4879, 0.7678], ["O", 0.3623, 0.5652, 0.8091], ["O", 0.9516, 0.1919, 0.8961], ["O", 0.7634, 0.8509, 0.6514], ["O", 0.2944, 0.5017, 0.4986], ["O", 0.466, 0.0962, 0.5334], ["O", 0.2253, 0.6381, 0.7622], ["O", 0.3982, 0.38, 0.8882], ["O", 0.9429, 0.3564, 0.575], ["O", 0.9269, 0.3845, 0.6698], ["O", 0.5629, 0.0063, 0.7499], ["O", 0.773, 0.4418, 0.9601], ["O", 0.6462, 0.2125, 0.7819], ["O", 0.0602, 0.4941, 0.4605], ["Ge", 0.7416, 0.6996, 0.8104], ["B", 0.8782, 0.891, 0.9451], ["O", 0.6096, 0.4657, 0.5856], ["O", 0.6824, 0.4071, 0.7519], ["O", 0.2484, 0.7526, 0.8257], ["O", 0.6636, 0.8146, 0.4705], ["O", 0.2335, 0.1456, 0.7921], ["O", 0.4468, 0.1874, 0.7019], ["O", 0.4365, 0.6222, 0.6247], ["O", 0.057, 0.5943, 0.5501], ["O", 0.4213, 0.862, 0.5037], ["O", 0.1079, 0.1361, 0.7112], ["Ge", 0.3437, 0.6631, 0.6662], ["O", 0.9271, 0.0131, 0.9359], ["O", 0.9066, 0.3951, 0.9069], ["O", 0.0657, 0.9594, 0.7726], ["Ge", 0.9874, 0.3281, 0.6261], ["B", 0.9353, 0.0657, 0.8997], ["O", 0.4343, 0.662, 0.709], ["B", 0.3666, 0.556, 0.4691], ["O", 0.4412, 0.7414, 0.9507], ["O", 0.1768, 0.2872, 0.8633], ["O", 0.122, 0.4395, 0.6224], ["Ge", 0.8951, 0.9007, 0.6261], ["Ge", 0.1672, 0.7008, 0.8682], ["O", 0.7704, 0.6475, 0.8585], ["B", 0.9384, 0.2842, 0.9231], ["O", 0.877, 0.3709, 0.4272], ["Ge", 0.1933, 0.5369, 0.5717], ["Ge", 0.5611, 0.521, 0.6328], ["O", 0.3979, 0.4144, 0.7371], ["O", 0.9252, 0.0136, 0.8618], ["O", 0.4557, 0.4868, 0.4508], ["Ge", 0.7749, 0.2844, 0.5068], ["O", 0.7269, 0.1867, 0.5445], ["B", 0.8796, 0.7503, 0.7438], ["Ge", 0.2395, 0.4074, 0.8915], ["O", 0.4996, 0.3936, 0.6579], ["O", 0.729, 0.2216, 0.4602], ["O", 0.2804, 0.0786, 0.4722], ["O", 0.992, 0.2315, 0.8049], ["O", 0.4894, 0.255, 0.9523], ["B", 0.2037, 0.4386, 0.655], ["O", 0.1887, 0.5425, 0.8704], ["Ge", 0.8799, 0.7093, 0.8909], ["B", 0.682, 0.4687, 0.7879], ["O", 0.8188, 0.8407, 0.91], ["O", 0.3426, 0.6728, 0.4578], ["O", 0.5579, 0.6393, 0.5234], ["Ge", 0.1753, 0.0567, 0.7525], ["O", 0.2418, 0.3063, 0.45], ["O", 0.9514, 0.795, 0.5119], ["O", 0.7955, 0.6346, 0.558], ["Ge", 0.1451, 0.2662, 0.8124], ["O", 0.6268, 0.8877, 0.5511], ["O", 0.1734, 0.3886, 0.7798], ["Ge", 0.1742, 0.4059, 0.4841], ["O", 0.8083, 0.2349, 0.6293], ["Ge", 0.3456, 0.847, 0.9275], ["O", 0.1256, 0.3627, 0.5335], ["B", 0.9415, 0.9545, 0.7644], ["Ge", 0.8859, 0.124, 0.8245], ["Ge", 0.4455, 0.0352, 0.7165], ["O", 0.938, 0.2945, 0.5066], ["O", 0.7318, 0.2298, 0.7146], ["O", 0.0128, 0.7274, 0.8619], ["O", 0.9024, 0.8706, 0.7361], ["Ge", 0.672, 0.5424, 0.5442], ["O", 0.7144, 0.4337, 0.5081], ["O", 0.2121, 0.7741, 0.9124], ["B", 0.9999, 0.3361, 0.5395], ["O", 0.2623, 0.793, 0.6522], ["B", 0.4371, 0.0036, 0.8657], ["O", 0.8522, 0.0086, 0.5896], ["O", 0.2378, 0.5453, 0.6731], ["O", 0.1062, 0.1312, 0.4209], ["O", 0.4259, 0.8928, 0.8848], ["B", 0.2843, 0.6637, 0.7991], ["O", 0.4006, 0.9169, 0.5916], ["O", 0.3452, 0.5259, 0.9759], ["O", 0.9532, 0.2717, 0.9635], ["O", 0.3023, 0.9792, 0.7331], ["O", 0.6209, 0.7729, 0.7207], ["O", 0.6736, 0.8454, 0.8125], ["O", 0.458, 0.7841, 0.7681], ["Ge", 0.9398, 0.7022, 0.5547], ["O", 0.128, 0.1146, 0.9878], ["O", 0.6274, 0.0946, 0.9889], ["O", 0.1305, 0.7556, 0.4457], ["O", 0.6498, 0.5903, 0.7865], ["O", 0.305, 0.9633, 0.9611], ["Ge", 0.9806, 0.8002, 0.4607], ["O", 0.8504, 0.6747, 0.7116], ["O", 0.9807, 0.8103, 0.9586], ["O", 0.476, 0.0057, 0.8264], ["B", 0.8546, 0.4813, 0.9315], ["O", 0.3558, 0.8784, 0.4211], ["O", 0.4691, 0.9433, 0.6733], ["Ge", 0.5674, 0.7962, 0.5123], ["Ge", 0.4799, 0.2455, 0.8994], ["O", 0.5203, 0.0345, 0.4491], ["Ge", 0.5426, 0.9067, 0.7908], ["O", 0.681, 0.6076, 0.6525], ["O", 0.641, 0.6195, 0.4228], ["Ge", 0.5242, 0.9975, 0.5715], ["O", 0.2496, 0.3289, 0.6678], ["O", 0.9677, 0.7821, 0.5989], ["O", 0.5908, 0.5822, 0.98], ["Ge", 0.706, 0.2538, 0.8302], ["B", 0.5053, 0.7392, 0.7324], ["O", 0.0605, 0.187, 0.6237], ["Ge", 0.7266, 0.7282, 0.6834], ["O", 0.1167, 0.6155, 0.9822]]}, "definitions": "The barrier for holes is the channel's valence edge less the insulator's, and that for electrons is the insulator's conduction edge less the channel's. By our own rule, the glass's valence edge passes over one filled level for every 20 anions, which in oxides usually puts it 0.2 to 0.7 eV under the highest, and with nitrogen can put it further. Its conduction edge passes over up to as many empty levels that are spread over fewer than ten atoms.", "notes_on_the_results": {"why_null": "Most of this design's stacks have no gap, so charge can cross their interfaces and pin the line-up. The mean barriers are left null, as are those of each stack with no gap."}, "run_times": ["r²SCAN and HSE06 on the channel's crystal in our DFT code (8 atoms): 26 s on 16 vCPUs (Intel Xeon).", "melt, quench and vibrations of the glass with PET-MAD, 6 runs (114 atoms): 2,451 to 2,650 s each on 4 vCPUs (AMD EPYC).", "r²SCAN relaxation of the glass in our DFT code, 6 runs (114 atoms): 265 to 439 s each on 16 vCPUs (AMD EPYC, Intel Xeon).", "levels of the glass in our DFT code, once with HSE06 and twice with dielectric-dependent PBE0, 6 runs (114 atoms): 340 to 924 s each on 16 vCPUs (AMD EPYC, Intel Xeon).", "melt and quench of the insulator on the channel with PET-MAD, 10 runs (235 atoms): 533 to 1,844 s each on 16 vCPUs (AMD EPYC, Intel Xeon).", "r²SCAN relaxation of the stack in our DFT code, 10 runs (235 atoms): 141 to 675 s each on 16 vCPUs (AMD EPYC, Intel Xeon)."]}